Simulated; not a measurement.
{"series": "Mo(CH2CHCH2)Cp(CO)* → Mo(CH2CHCH2)(Cp)* + CO* (Cp is cyclopentadienyl, C5H5), on the clean faces of conductors", "what_changes": "the face", "about": "These values are gathered from the members' own records, and the series may have further members that aren't given here. A pair of members is compared in the methods that have both. The methods disagree on it if two put it in opposite orders, each by more than any stated margin, and it's otherwise too close to tell if one is within that margin. Signs are counted likewise. A percentage is null where the mean size is within the margin. Agreement between methods doesn't show that they're right.", "quantities": [{"quantity": "the reaction's energy, in eV", "methods_and_checks": ["Plane-wave PAW DFT. rev-vdW-DF2 made the structures and vibrations, from starts that learned potentials proposed, and r²SCAN+rVV10, optB88-vdW and RPBE are single points on those structures. optB88-vdW is close kin to rev-vdW-DF2, so their agreement shows little, and RPBE has no dispersion, so it binds large fragments too weakly. A star marks what is adsorbed. Each fragment is alone in its cell on a clean face, where a film that grows is crowded and rough. Energies are electronic, with no zero-point energy unless they say so. Against 9 binding energies of H, O and small molecules on Ru, Rh and Ir, derived from measurements, the mean absolute error was 0.33 eV (29% of the mean size) in rev-vdW-DF2, 0.49 (43%) in r²SCAN+rVV10, 0.33 (29%) in optB88-vdW and 0.29 (25%) in RPBE. In rev-vdW-DF2, all of them were too strong. RPBE's error is mostly that of NH₃ and two alkanes, which it binds too weakly or not at all. In rev-vdW-DF2, 7 differences between them of over 0.2 eV (0.61 on average) were 25% off, and 100% had the right sign. So rev-vdW-DF2 missed our pass mark (0.2 eV and 25%, with differences under 50% off and 85% right in sign). Trends between faces are barely tested. No measured case had a halogen, a precursor or a large ligand, or was on Mo or a compound. In all 26 whole reactions that were checked against tabulated enthalpies (of metal halides, carbonyls and RuO₄), all four methods put the way from the gaseous precursor to the film too far uphill, by a mean 1.6 to 1.9 eV a molecule (47% to 57% of the mean size). Their spread doesn't show this error, and how it's shared among the steps is unknown."], "members": [{"member": "Mo(110)", "rev-vdW-DF2": 0.28, "r²SCAN+rVV10": 0.22, "optB88-vdW": 0.33, "RPBE": 0.22}, {"member": "Mo(111)", "note": "Mo(CH2CHCH2)Cp(CO)* has a ring that lies on the slab, and holds its Mo by only one carbon, so it's well on the way to splitting. Mo(CH2CHCH2)(Cp)* has a ring that lies on the slab, and holds its Mo by only one carbon, so it's well on the way to splitting.", "rev-vdW-DF2": -0.31, "r²SCAN+rVV10": -0.31, "optB88-vdW": -0.29, "RPBE": -0.53}, {"member": "Mo(321)", "note": "Mo(CH2CHCH2)Cp(CO)* has a ring that lies on the slab, and holds its Mo by only one carbon, so it's well on the way to splitting.", "rev-vdW-DF2": -0.16, "r²SCAN+rVV10": -0.04, "optB88-vdW": -0.11, "RPBE": 0.03}], "agreement": {"margin": 0.05, "all methods but RPBE": {"on_each_member's_sign": {"agree": 2, "disagree": 0, "too_close_to_tell": 1}, "on_each_pair's_order": {"agree": 3, "disagree": 0}}, "all methods": {"on_each_member's_sign": {"agree": 2, "disagree": 0, "too_close_to_tell": 1}, "on_each_pair's_order": {"agree": 3, "disagree": 0}}, "r²SCAN+rVV10 against rev-vdW-DF2": {"on_each_member's_sign": {"agree": 2, "disagree": 0, "too_close_to_tell": 1}, "on_each_pair's_order": {"agree": 3, "disagree": 0}, "mean_difference": 0.02, "mean_absolute_difference_as_percent_of_the_mean_size": 24.0, "mean_absolute_difference_in_changes_between_members_as_percent_of_their_mean_size": 30.5}, "optB88-vdW against rev-vdW-DF2": {"on_each_member's_sign": {"agree": 3, "disagree": 0}, "on_each_pair's_order": {"agree": 3, "disagree": 0}, "mean_difference": 0.04, "mean_absolute_difference_as_percent_of_the_mean_size": 16.0, "mean_absolute_difference_in_changes_between_members_as_percent_of_their_mean_size": 5.1}, "RPBE against rev-vdW-DF2": {"on_each_member's_sign": {"agree": 2, "disagree": 0, "too_close_to_tell": 1}, "on_each_pair's_order": {"agree": 3, "disagree": 0}, "mean_difference": -0.03, "mean_absolute_difference_as_percent_of_the_mean_size": 62.7, "mean_absolute_difference_in_changes_between_members_as_percent_of_their_mean_size": 69.5}}}, {"quantity": "the barrier, as the rise from the reactants to the highest of them, the top and the products, in eV", "methods_and_checks": ["Plane-wave PAW DFT. rev-vdW-DF2 made the structures and vibrations, from starts that learned potentials proposed, and r²SCAN+rVV10, optB88-vdW and RPBE are single points on those structures. optB88-vdW is close kin to rev-vdW-DF2, so their agreement shows little, and RPBE has no dispersion, so it binds large fragments too weakly. A star marks what is adsorbed. Each fragment is alone in its cell on a clean face, where a film that grows is crowded and rough. Energies are electronic, with no zero-point energy unless they say so. Against 15 barriers of small molecules on Ru, Rh, Ir and NiAl, derived from measurements (three are those of functionals that match molecular beams, one of them RPBE), the mean absolute error was 0.41 eV (46% of the mean size) in rev-vdW-DF2, 0.50 (55%) in r²SCAN+rVV10, 0.35 (39%) in optB88-vdW and 0.16 (18%) in RPBE. On average rev-vdW-DF2 put the 7 from the gas 0.56 eV (77%) too low, the 5 splittings on the surface 0.29 eV (31%) too low and the 3 recombinations 0.28 eV (22%) too high. In rev-vdW-DF2, 29 differences between them of over 0.2 eV (0.87 on average) were 58% off, and 86% had the right sign. So rev-vdW-DF2 missed our pass mark (0.2 eV and 25%, with differences under 50% off and 85% right in sign). RPBE met it. Trends between faces are barely tested. No measured case had a halogen, a precursor or a large ligand, or was on Mo or a silicide. In all 26 whole reactions that were checked against tabulated enthalpies (of metal halides, carbonyls and RuO₄), all four methods put the way from the gaseous precursor to the film too far uphill, by a mean 1.6 to 1.9 eV a molecule (47% to 57% of the mean size). Their spread doesn't show this error, and how it's shared among the steps is unknown."], "members": [{"member": "Mo(110)", "rev-vdW-DF2": 0.78, "r²SCAN+rVV10": 0.79, "optB88-vdW": 0.81, "RPBE": 0.84}, {"member": "Mo(111)", "note": "Mo(CH2CHCH2)Cp(CO)* has a ring that lies on the slab, and holds its Mo by only one carbon, so it's well on the way to splitting. Mo(CH2CHCH2)(Cp)* has a ring that lies on the slab, and holds its Mo by only one carbon, so it's well on the way to splitting. The minimum just after the top lies 0.25 eV below the products apart, so the way back from there is that much higher.", "rev-vdW-DF2": 0.02, "r²SCAN+rVV10": 0.01, "optB88-vdW": 0.01, "RPBE": 0.0}, {"member": "Mo(321)", "note": "Mo(CH2CHCH2)Cp(CO)* has a ring that lies on the slab, and holds its Mo by only one carbon, so it's well on the way to splitting. ", "rev-vdW-DF2": 0.72, "r²SCAN+rVV10": 0.86, "optB88-vdW": 0.65, "RPBE": 0.67}], "agreement": {"margin": 0.05, "all methods but RPBE": {"on_each_member's_sign": {"agree": 2, "disagree": 0, "too_close_to_tell": 1}, "on_each_pair's_order": {"agree": 2, "disagree": 1}}, "all methods": {"on_each_member's_sign": {"agree": 2, "disagree": 0, "too_close_to_tell": 1}, "on_each_pair's_order": {"agree": 2, "disagree": 1}}, "r²SCAN+rVV10 against rev-vdW-DF2": {"on_each_member's_sign": {"agree": 2, "disagree": 0, "too_close_to_tell": 1}, "on_each_pair's_order": {"agree": 2, "disagree": 1}, "mean_difference": 0.0467, "mean_absolute_difference_as_percent_of_the_mean_size": 10.5, "mean_absolute_difference_in_changes_between_members_as_percent_of_their_mean_size": 19.7}, "optB88-vdW against rev-vdW-DF2": {"on_each_member's_sign": {"agree": 2, "disagree": 0, "too_close_to_tell": 1}, "on_each_pair's_order": {"agree": 3, "disagree": 0}, "mean_difference": -0.0167, "mean_absolute_difference_as_percent_of_the_mean_size": 7.2, "mean_absolute_difference_in_changes_between_members_as_percent_of_their_mean_size": 13.2}, "RPBE against rev-vdW-DF2": {"on_each_member's_sign": {"agree": 2, "disagree": 0, "too_close_to_tell": 1}, "on_each_pair's_order": {"agree": 3, "disagree": 0}, "mean_difference": -0.00333, "mean_absolute_difference_as_percent_of_the_mean_size": 8.6, "mean_absolute_difference_in_changes_between_members_as_percent_of_their_mean_size": 14.5}}}]}